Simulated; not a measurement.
{"formula": "K2TmYO4", "space_group": "P2/m", "property": "refractive index and optical absorption", "method": {"name": "r²SCAN by independent particles, moved to HSE06's gap, without excitons, local fields, phonons or spin–orbit coupling", "program": "our DFT code", "known_error": "We have no test with 4f electrons held in the core, and in our tests on 54 other crystals with direct gaps over 1.2 eV, it missed the refractive index measured below the gap by 3% on average."}, "notes": ["The 4f electrons of Tm are held in the core, so every transition from or to them is missing, and the real crystal can absorb light below these onsets.", "The remaining notes are on the crystal's structure and ground state.", "Tm is calculated as trivalent, with its 4f electrons held in the core, so their moment and levels are left out. Its PAW file is pslibrary's, regenerated with an added f projector that was set by agreement with VASP.", "Tm's empty 4f level may really lie below the conduction band, and narrow the gap.", "The gap in r²SCAN is usually too narrow, unless a real 4f level lies inside it."], "values": {"refractive_index_at_long_wavelengths": 1.79, "electronic_permittivity": 3.21, "refractive_index_at_589_nm": 1.82, "refractive_index_at_589_nm_by_polarisation": {"perpendicular to the ab plane": 1.77, "along b": 1.84, "along a": 1.84}, "birefringence_at_long_wavelengths": 0.065, "birefringence_at_589_nm": 0.07, "abbe_number": 44, "onset_of_direct_absorption_at_1_per_μm_eV": 5.88, "onset_above_band_gap_eV": 0.25, "onset_of_direct_absorption_at_10_per_μm_eV": 6.03, "direct_absorption_at_589_nm_per_μm": 0, "efficiency_of_an_ideal_solar_cell_0.5_μm_thick_by_direct_absorption_percent": 0.0}, "structure": {"cell": {"a": 5.926, "b": 3.421, "c": 6.492, "beta": 107.72}, "sites": [["K", "1a", 0, 0, 0], ["K", "1e", 0.5, 0.5, 0], ["Tm", "1f", 0, 0.5, 0.5], ["Y", "1g", 0.5, 0, 0.5], ["O", "2m", 0.2241, 0, 0.6843], ["O", "2n", 0.2674, 0.5, 0.3147]], "relaxed_in": "r²SCAN", "starting_structure": "a calculated one from the Alexandria database"}, "ground_state": {"method": "r²SCAN", "program": "our DFT code", "energy_above_hull_meV_per_atom": 2, "magnetic_order_without_4f_moments": "none"}, "notes_on_the_results": {"notes": ["Every transition is moved up by 1.06 eV, which makes the least direct gap 5.65 eV, as in HSE06. The band gap in HSE06 is 5.63 eV, and without phonons nothing is absorbed between the two.", "The transition across r²SCAN's least direct gap, at Γ, is forbidden or nearly so: its Kane energy 2|p|²/m is under 0.01 eV. The first transition at that point whose mean Kane energy is 1 eV or more lies 0.27 eV higher.", "The polarisations' onsets lie close together: their spread, from where one reaches 1 per μm to where all do, is 0.03 eV.", "Up to 13 eV, the mean ε₂, smoothed by 0.1 eV, has peaks of 2.8 at 7.1 eV, 2.8 at 8.2 eV, 4.3 at 10.3 eV and 4.3 at 11.7 eV.", "The onsets share the error of HSE06's gap. In our tests on crystals other than halides to which it gave 4 to 6 eV, HSE06 missed 14 measured band gaps by 0.4 eV on average, nearly always too narrow, and 28 edges of absorption by as much, either way."]}, "run_times": {"this_property": ["Our DFT code, HSE06 single point with band energies (8 atoms, 48 k-points, bands at 5 k-points): 55 s on 16 vCPUs (Intel Xeon).", "Our DFT code, r²SCAN single point with independent-particle optics (8 atoms, 140 k-points, 70-point k-mesh for the optics, 69 bands, k·p interpolation between the k-points): 60 s on 4 vCPUs (Intel Xeon).", "Our DFT code, r²SCAN single point with independent-particle optics (8 atoms, 140 k-points, 1 k-point for the optics, 27 empty bands): 16 s on 4 vCPUs (Intel Xeon).", "Together these used 20 vCPU-minutes."]}}